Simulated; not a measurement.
{"formula": "Rb2Pt3S4", "space_group": "Fmmm", "property": "point defect", "of": {"defect": "Ba on Rb's site"}, "method": {"name": "HSE06 supercell at one k-point, with the atoms held where r²SCAN+rVV10 left them after a search in PBEsol, and corrected for its size", "program": "VASP 6.6.1, with our DFT code for the band gap and the permittivities, and pydefect 0.10.1 for the correction"}, "notes": ["Charges from +1 to −1 were calculated, in a supercell of 54 atoms whose images lie 10.9 Å apart. There, at one mean-value k-point, away from Γ, VASP relaxed ten defect structures with PBEsol, and then, with r²SCAN+rVV10, the best at each charge that the defect held. A relaxation stops, often at its first step in the second functional, once it is predicted to gain under 4 meV more in the first or 8 meV in the second, and that gain is counted. One that runs out of steps may have up to 50 meV left. The size correction (after Kumagai and Oba) uses a static permittivity of 6.9 to 10.1 by axis.", "Only the nearest neighbours are listed, so longer bonds may be left out.", "The remaining notes are on the crystal's structure and ground state.", "The gap in r²SCAN+rVV10 is typically 20 to 30% too narrow, by our tests."], "caution": "Some of these results are doubtful; see the notes after them.", "values": {"host_band_gap_eV": 2.37, "stable_charges": [1, 0], "further_charges_may_be_stable": true, "transition_levels": [{"charges": "+1/0", "above_valence_band_eV": null, "below_conduction_band_eV": null}]}, "structure": {"cell": {"a": 6.344, "b": 10.894, "c": 12.715}, "sites": [["Rb", "8i", 0, 0, 0.3479], ["Pt", "4a", 0, 0, 0], ["Pt", "8e", 0.25, 0.25, 0], ["S", "16m", 0, 0.1671, 0.1172]], "relaxed_in": "r²SCAN+rVV10", "starting_structure": "a measured one from the Crystallography Open Database"}, "ground_state": {"method": "r²SCAN+rVV10", "program": "our DFT code", "energy_above_hull_meV_per_atom": 16, "magnetic_order": "none"}, "notes_on_the_results": {"notes": ["VASP then ran HSE06 on two of the defect's structures and on the perfect cell, with the atoms held. Those are the states that were stable in r²SCAN or might become so, and the hybrid hasn't tested any other charge. The valence-band top is the perfect cell's highest level, moved by r²SCAN's step from its k-point to the true top, and the gap of 2.4 eV is HSE06's by our DFT code. These values leave out spin–orbit coupling, which narrows the ground state's gap by 0.02 eV.", "As the Fermi level rises through the gap, the defect's charge goes from +1 to 0. (+1/0) isn't settled: at a charge of 0, the study in r²SCAN, with self-interaction taken out, traps its electron, and the hybrid binds it less than that study does, and by under 0.6 eV if at all, on a structure from that study. It isn't known whether the defect can turn negative.", "Counting from the valence-band top, the study from r²SCAN+rVV10's energies, in the same gap, has (+1/0) at 1.92 eV. That study's energy at a charge of 0 isn't plain r²SCAN's, whose self-interaction tends to spread a carrier. The trapped electron's energy is taken from its orbital, as calculated in the same structure without that carrier. Not all of that study's levels are settled.", "At a charge of +1, it has 8 S at 3.47 to 3.65 Å, 6 Pt at 3.58 Å and 3 Rb at 3.91 to 4.20 Å, where Rb had 8 S at 3.45 to 3.68 Å, 6 Pt at 3.70 Å and 3 Rb at 3.87 to 4.03 Å.", "With self-interaction taken out, the study in r²SCAN traps an electron 0.45 eV from the conduction-band bottom, at a charge of 0. Methods can differ by half an eV or more on such a carrier, even on one structure.", "At a charge of −1 the extra electrons spread widely from each of the search's usual starting structures that settled in PBEsol, whose conduction band lies too low. So four distorted starting structures were relaxed again at a k-point where that band lies 0.19 eV higher. None gave a settled structure with those electrons localised in the gap. A DX centre isn't ruled out.", "These further numbers aren't settled. A state at a charge of 0 isn't counted, since a carrier is bound less than in r²SCAN with its self-interaction taken out. If it is counted, then by HSE06's own states, at +1 and 0, (+1/0) lies 0.20 eV below the conduction-band bottom.", "No starting structure put a second electron into the first one's distortion, so a state with two may lie lower than any here, which would deepen its level or add one.", "Another form of this crystal is 1 meV per atom lower, so this one may be unstable to a distortion that this supercell can't hold."], "on_the_method": {"known_error": "Twenty donors' levels were 0.13 eV from measured ones on average, but the eight deeper than 0.1 eV were 0.3 off and the worst 1.2."}}, "run_times": {"this_property": ["Our DFT code, r²SCAN single point, 2 runs (9 atoms): 6 s (45 k-points) and 10 s (180 k-points) on 4 vCPUs (AMD EPYC).", "Our DFT code, r²SCAN single point with band energies, 3 runs (9 atoms, 45 k-points): from 6 s (bands at 15 k-points) to 13 s (bands at 60 k-points) on 4 vCPUs (AMD EPYC), summing to 27 s.", "Our DFT code, HSE06 single point with band energies (9 atoms, 45 k-points, bands at 6 k-points): 73 s on 16 vCPUs (Intel Xeon).", "Our DFT code, r²SCAN single point with band energies (9 atoms, 5×5×5 k-mesh, bands at 4 k-points): 12 s on 4 vCPUs (Intel Xeon).", "Our DFT code, r²SCAN DFPT Γ-point phonons, permittivity and Born charges with their ground state (9 atoms, 105 k-points, further k-points of its own for the field's response): 27 s on 16 vCPUs (AMD EPYC).", "pydefect, finite-size charge corrections, 17 runs: 2 to 4 s each on 4 vCPUs (AMD EPYC), summing to 47 s.", "Its runs, timed or not, include those on the perfect crystal, and the semilocal search for the defect's structures."]}}